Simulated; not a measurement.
{"material": "amorphous SiO₂/largely crystalline HfO₂ with an oxide layer of 75% Ti and 25% Te", "family": "dipole layers between amorphous silica and largely crystalline hafnia", "design": {"dopant": "Ti", "codopant": "Te", "share": 25}, "added_cations_1e14_per_cm2": {"Te": 1.81, "Ti": 5.44}, "method": "Learned potentials made this structure. NEP89 quenched the two films, and PET-MAD relaxed them, and then, with every mass set to 25 u, melted the middle of the stack at 5000 K, held it at 3200 K for 4.5 ps, cooled it to 1400 K in 9 ps and then to 100 K, and relaxed it. r²SCAN at 500 eV (PAW, Γ point, dipole correction) then relaxed it for up to 12 steps, towards 0.12 eV/Å. Atoms tagged 0 stayed where the potentials put them, and those tagged 2 moved as one body. The undoped stacks' and crystalline oxides' values were calculated beforehand in the DFT code, with the same PAW files. A threshold shift is the vacuum step of a blank, which is the same stack with a layer of HfO₂, less this stack's.", "check_against_measurements": "This method missed its check: for six elements, differences between mean shifts were 0.32 V off, where 0.25 was allowed and predicting no change gives 0.44. That supports a large change's direction, and not its size. The other quantities are unchecked. No measured shift was compared for Te. Measured with Ti alone, in other stacks: about +0.25 V for 1 nm of its oxide (Maeng et al., Applied Physics Letters 96, 082905, 2010).", "limits": "There is no silicon channel, gate metal or fixed charge, and the layer was put at the interface by hand. The potentials have no explicit long-range electrostatics. PET-MAD's energies favour large dipoles more than r²SCAN's do, so it probably exaggerates differences between layers. The slab's free faces can set its gap. The melt's height is fixed by an assumed volume for each oxide, which the added thickness mostly repeats.", "note": "This is one small glass. Its step scatters from glass to glass by 0.6 to 1.2 V, depending on the layer, so only the mean of many is a prediction. A state's shares are as the DFT code divides it among the atoms, and another division would give other shares.", "zero_of_the_shifts": "The blank only adds HfO₂ to HfO₂, which should shift nothing, yet its vacuum step lies 0.26 ± 0.05 V from that of the stack with no layer, for an unknown cause. So the zero of these shifts is unsure by about that much, and those from the blank were mostly more negative than the measured ones.", "threshold_shift_of_all_cells_V": {"mean": -0.373, "standard_error": 0.063, "cells": 126, "mean_from_the_stack_with_no_layer": -0.104}, "r2SCAN": {"vacuum_step_hafnia_less_silica_eV": -1.415, "slab_gap_eV": 3.298, "highest_filled_state_shares": {"O": 0.95, "Si": 0.0, "Hf": 0.05, "Ti": 0.0, "Te": 0.0}, "lowest_empty_state_shares": {"O": 0.19, "Si": 0.0, "Hf": 0.04, "Ti": 0.77, "Te": 0.0}, "threshold_shift_V": -0.443, "largest_force_left_eV_per_angstrom": 0.095, "dopants": {"Te": {"effective_coordination_number": 3.04, "oxygen_bond_angstrom": 1.881, "share_of_its_oxygens_on_Si": 0.17, "share_of_its_oxygens_on_Hf": 0.5}, "Ti": {"effective_coordination_number": 4.62, "oxygen_bond_angstrom": 1.892, "share_of_its_oxygens_on_Si": 0.27, "share_of_its_oxygens_on_Hf": 0.58}}, "Si_O_Si_bridges": 44, "oxygens_on_one_Si": 8, "O_O_bonds": 0}, "structure_from_the_learned_potentials": {"cell_angstrom": [10.5, 10.5, 29.0], "elements": "O O Si O Si O O O O O Si Si O O O O O O O Si O O Si O O O O O Si O O O O Si O Si O Si O O Si O O O Si O O O Si O Si Si Si Si Si O O O O O O O O O Si Si Si Si O Si O Si Hf O O O Hf Hf O O O O O O Hf Hf O O O O O O O O O O O O O O O Hf Hf O O Hf Hf O O Hf Hf O O O Hf O O Hf Hf Hf O Hf O O O O O Hf O O Hf Hf O Hf O O O O Hf Hf O O Hf Hf O Ti O O O O Ti Te O O O O Ti Te O O O O Ti O Ti Ti O O", "tags": "000100110111100000111011001101010000010101100100101111111100111110000000112212212121222121111221222222112111122221221122112121122211211112121112111111111111111111111111", "positions_angstrom": [[3.497, 2.172, 6.15], [4.709, 10.22, 8.477], [0.591, 2.062, 8.512], [7.356, 2.518, 9.014], [2.102, 1.363, 6.16], [1.678, 7.81, 5.052], [0.749, 1.855, 10.094], [2.146, 3.692, 11.074], [9.574, 1.588, 8.168], [8.666, 0.725, 10.474], [6.775, 3.898, 9.545], [8.292, 4.21, 11.973], [5.54, 3.709, 10.607], [1.025, 2.388, 5.494], [9.637, 4.157, 6.243], [4.038, 8.484, 5.704], [7.383, 0.137, 8.119], [5.687, 0.768, 6.31], [4.341, 4.53, 12.91], [5.411, 3.56, 12.238], [0.28, 5.924, 9.932], [10.448, 8.305, 8.785], [4.59, 1.026, 9.457], [7.985, 4.523, 10.417], [1.365, 6.654, 7.432], [8.922, 6.267, 7.863], [8.584, 7.335, 10.321], [2.355, 7.973, 9.714], [2.509, 8.99, 5.81], [9.342, 8.169, 12.812], [2.26, 10.498, 5.285], [3.252, 1.312, 10.295], [4.19, 7.248, 8.081], [8.236, 1.189, 8.987], [9.948, 6.637, 5.517], [6.011, 10.142, 7.451], [7.526, 5.428, 5.823], [3.832, 7.266, 9.655], [5.747, 3.474, 6.225], [6.88, 7.57, 12.272], [4.978, 2.168, 6.764], [8.855, 5.681, 12.417], [9.131, 2.817, 12.115], [4.911, 2.234, 8.407], [9.001, 5.64, 6.372], [6.282, 4.742, 15.599], [5.216, 6.1, 6.185], [1.629, 1.094, 7.708], [8.772, 1.205, 12.02], [0.963, 3.523, 7.872], [5.362, 8.156, 12.23], [9.665, 6.894, 9.194], [5.819, 0.703, 12.149], [2.033, 2.084, 11.06], [8.422, 7.201, 11.917], [3.478, 5.766, 10.128], [5.287, 9.746, 12.616], [1.824, 1.538, 12.544], [6.573, 4.87, 8.278], [2.074, 9.091, 7.363], [8.88, 9.477, 15.195], [5.773, 0.764, 10.53], [9.762, 0.232, 12.84], [5.004, 2.027, 12.645], [9.727, 9.4, 13.798], [6.244, 4.941, 6.67], [4.938, 7.596, 6.712], [1.471, 7.997, 8.358], [6.199, 8.6, 6.985], [1.042, 6.544, 5.834], [1.518, 5.007, 5.55], [0.704, 3.779, 6.269], [9.891, 8.951, 19.829], [4.575, 2.574, 19.903], [6.385, 6.496, 22.133], [9.885, 3.973, 21.943], [6.417, 3.645, 19.919], [8.134, 5.38, 22.425], [8.13, 9.259, 23.879], [8.159, 10.354, 20.297], [6.385, 3.971, 21.941], [8.264, 7.815, 19.688], [2.884, 6.495, 22.134], [7.779, 2.218, 16.023], [4.634, 5.381, 22.425], [1.133, 0.133, 22.411], [8.137, 6.82, 23.945], [8.273, 2.47, 20.144], [9.884, 1.252, 22.125], [3.023, 10.455, 18.357], [0.967, 0.392, 16.607], [0.063, 2.097, 14.755], [6.648, 2.216, 18.473], [4.632, 9.26, 23.883], [4.634, 6.82, 23.948], [4.59, 5.086, 20.345], [6.381, 9.224, 21.929], [4.632, 4.006, 23.894], [9.884, 6.498, 22.123], [4.632, 1.565, 23.939], [9.884, 9.226, 21.927], [6.385, 7.97, 23.515], [4.61, 6.382, 18.782], [4.695, 10.35, 20.256], [2.884, 9.221, 21.929], [7.912, 6.122, 18.376], [9.786, 3.816, 19.649], [1.025, 2.666, 19.947], [2.663, 2.698, 15.107], [1.133, 5.381, 22.424], [9.884, 7.968, 23.51], [1.135, 4.007, 23.896], [1.134, 1.564, 23.942], [6.234, 7.445, 18.307], [2.884, 7.97, 23.516], [2.883, 1.247, 22.123], [8.177, 6.734, 16.481], [4.693, 1.202, 18.426], [9.884, 2.714, 23.523], [6.384, 2.713, 23.521], [4.928, 2.403, 16.743], [1.191, 1.115, 18.516], [8.133, 4.006, 23.897], [0.884, 4.15, 16.774], [2.882, 3.971, 21.94], [2.704, 2.463, 18.064], [3.109, 5.376, 15.401], [4.632, 0.131, 22.409], [1.129, 6.819, 23.945], [6.384, 1.248, 22.127], [9.559, 3.158, 16.196], [2.795, 3.724, 19.817], [8.134, 1.564, 23.943], [2.974, 9.03, 19.794], [1.103, 10.397, 20.182], [1.322, 5.174, 20.22], [1.11, 7.871, 19.91], [1.132, 9.259, 23.881], [1.273, 6.453, 18.458], [8.134, 0.134, 22.41], [6.085, 4.862, 18.293], [4.648, 7.836, 20.211], [6.394, 8.945, 19.765], [2.884, 2.713, 23.519], [8.397, 4.158, 17.685], [6.528, 3.259, 16.769], [9.822, 2.144, 18.155], [1.973, 6.042, 12.57], [0.676, 9.243, 14.536], [7.986, 5.04, 20.275], [8.157, 1.038, 18.828], [7.636, 5.869, 14.918], [9.57, 10.139, 18.207], [2.997, 5.044, 18.186], [0.366, 7.902, 17.271], [7.319, 0.922, 12.672], [3.426, 5.868, 13.681], [1.679, 1.189, 14.483], [9.015, 4.591, 14.902], [4.845, 7.976, 10.685], [6.477, 10.374, 18.348], [9.917, 5.744, 18.739], [2.616, 3.902, 16.484], [3.048, 7.593, 18.284], [1.835, 5.438, 10.865], [10.399, 9.382, 16.35], [6.896, 3.982, 12.788], [4.484, 7.346, 13.317]]}, "structure_after_r2SCAN": {"cell_angstrom": [10.5, 10.5, 29.0], "elements": "O O Si O Si O O O O O Si Si O O O O O O O Si O O Si O O O O O Si O O O O Si O Si O Si O O Si O O O Si O O O Si O Si Si Si Si Si O O O O O O O O O Si Si Si Si O Si O Si Hf O O O Hf Hf O O O O O O Hf Hf O O O O O O O O O O O O O O O Hf Hf O O Hf Hf O O Hf Hf O O O Hf O O Hf Hf Hf O Hf O O O O O Hf O O Hf Hf O Hf O O O O Hf Hf O O Hf Hf O Ti O O O O Ti Te O O O O Ti Te O O O O Ti O Ti Ti O O", "tags": "000100110111100000111011001101010000010101100100101111111100111110000000112212212121222121111221222222112111122221221122112121122211211112121112111111111111111111111111", "positions_angstrom": [[3.497, 2.172, 6.15], [4.709, 10.22, 8.477], [0.591, 2.062, 8.512], [7.37, 2.526, 9.032], [2.102, 1.363, 6.16], [1.678, 7.81, 5.052], [0.767, 1.857, 10.094], [2.264, 3.764, 10.761], [9.574, 1.588, 8.168], [8.704, 0.727, 10.466], [6.793, 3.912, 9.546], [8.315, 4.275, 11.951], [5.568, 3.716, 10.608], [1.025, 2.388, 5.494], [9.637, 4.157, 6.243], [4.038, 8.484, 5.704], [7.383, 0.137, 8.119], [5.687, 0.768, 6.31], [4.361, 4.54, 12.878], [5.467, 3.588, 12.238], [0.277, 5.943, 9.92], [10.448, 8.305, 8.785], [4.615, 1.025, 9.463], [7.999, 4.573, 10.395], [1.365, 6.654, 7.432], [8.922, 6.267, 7.863], [8.582, 7.393, 10.295], [2.346, 7.954, 9.715], [2.509, 8.99, 5.81], [9.191, 8.3, 12.82], [2.26, 10.498, 5.285], [3.278, 1.284, 10.313], [4.19, 7.248, 8.081], [8.236, 1.189, 8.987], [9.948, 6.637, 5.517], [6.011, 10.142, 7.451], [7.526, 5.428, 5.823], [3.869, 7.347, 9.657], [5.747, 3.474, 6.225], [6.812, 7.53, 12.196], [4.978, 2.168, 6.764], [8.86, 5.76, 12.386], [9.163, 2.88, 12.064], [4.911, 2.234, 8.407], [9.001, 5.64, 6.372], [6.426, 5.283, 15.536], [5.216, 6.1, 6.185], [1.629, 1.094, 7.708], [8.844, 1.262, 11.992], [0.963, 3.523, 7.872], [5.343, 8.227, 12.178], [9.664, 6.903, 9.186], [5.894, 0.737, 12.154], [2.088, 2.182, 10.972], [8.38, 7.26, 11.879], [3.616, 5.876, 10.237], [5.364, 9.79, 12.65], [1.888, 1.905, 12.526], [6.573, 4.87, 8.278], [2.074, 9.091, 7.363], [8.771, 9.825, 15.139], [5.808, 0.78, 10.534], [9.889, 0.316, 12.818], [5.09, 2.055, 12.668], [9.664, 9.505, 13.805], [6.244, 4.941, 6.67], [4.938, 7.596, 6.712], [1.471, 7.997, 8.358], [6.199, 8.6, 6.985], [1.042, 6.544, 5.834], [1.518, 5.007, 5.55], [0.704, 3.779, 6.269], [9.917, 9.195, 19.629], [4.6, 2.83, 19.834], [6.382, 6.73, 22.025], [9.882, 4.207, 21.835], [6.419, 3.908, 19.802], [8.131, 5.615, 22.317], [8.127, 9.494, 23.771], [8.129, 10.596, 20.192], [6.382, 4.206, 21.833], [8.275, 8.062, 19.605], [2.881, 6.73, 22.026], [7.725, 2.661, 15.788], [4.631, 5.616, 22.317], [1.13, 0.367, 22.303], [8.134, 7.055, 23.837], [8.223, 2.731, 20.034], [9.88, 1.487, 22.017], [3.016, 10.721, 18.226], [0.836, 0.601, 16.51], [0.016, 2.397, 14.626], [6.618, 2.52, 18.28], [4.629, 9.495, 23.775], [4.631, 7.054, 23.84], [4.573, 5.351, 20.233], [6.378, 9.458, 21.821], [4.629, 4.241, 23.786], [9.881, 6.732, 22.015], [4.629, 1.799, 23.832], [9.881, 9.461, 21.819], [6.382, 8.205, 23.408], [4.595, 6.663, 18.674], [4.682, 10.619, 20.129], [2.881, 9.456, 21.821], [7.915, 6.402, 18.307], [9.797, 4.036, 19.613], [1.033, 2.905, 19.861], [2.711, 2.657, 15.088], [1.13, 5.615, 22.316], [9.881, 8.203, 23.402], [1.132, 4.241, 23.788], [1.13, 1.799, 23.834], [6.236, 7.732, 18.202], [2.881, 8.204, 23.408], [2.88, 1.482, 22.016], [8.38, 7.168, 16.492], [4.669, 1.531, 18.312], [9.881, 2.948, 23.415], [6.38, 2.948, 23.413], [4.799, 3.044, 16.743], [1.181, 1.4, 18.398], [8.13, 4.241, 23.789], [1.013, 4.149, 16.65], [2.879, 4.206, 21.832], [2.749, 2.665, 18.056], [3.173, 5.46, 15.312], [4.629, 0.366, 22.301], [1.126, 7.054, 23.837], [6.38, 1.482, 22.019], [9.588, 3.463, 16.122], [2.822, 3.979, 19.736], [8.13, 1.799, 23.836], [2.964, 9.304, 19.681], [1.064, 10.637, 20.006], [1.312, 5.401, 20.164], [1.146, 8.079, 19.999], [1.129, 9.494, 23.774], [1.268, 6.714, 18.54], [8.13, 0.369, 22.302], [6.09, 5.187, 18.227], [4.637, 8.106, 20.091], [6.392, 9.216, 19.657], [2.881, 2.948, 23.411], [8.293, 4.462, 17.498], [6.561, 3.709, 16.634], [9.801, 2.466, 18.053], [1.923, 5.957, 12.531], [0.514, 9.136, 14.653], [8.003, 5.294, 20.167], [8.087, 1.287, 18.727], [7.862, 6.322, 14.918], [9.389, 10.476, 18.071], [2.969, 5.295, 18.119], [0.18, 8.353, 17.672], [7.406, 0.941, 12.658], [3.424, 5.894, 13.582], [1.548, 1.38, 14.367], [9.213, 5.038, 14.94], [4.849, 8.182, 10.621], [6.455, 10.668, 18.249], [9.948, 5.864, 18.585], [2.774, 3.979, 16.404], [2.998, 7.862, 18.188], [1.894, 5.505, 10.782], [10.243, 9.62, 16.364], [6.939, 4.034, 12.785], [4.396, 7.416, 13.199]]}, "run_times": ["melt and quench of 2 cells with the learned potential PET-MAD, 64 runs (168 atoms): 2,744 to 5,994 s each on 4 vCPUs (AMD EPYC, Intel Xeon).", "r²SCAN relaxation, 128 runs (168 atoms): 97 to 1,153 s each on 16 vCPUs (AMD EPYC, Intel Xeon).", "HSE06 single point, 4 runs (168 atoms): 422 to 689 s each on 16 vCPUs (AMD EPYC, Intel Xeon)."]}